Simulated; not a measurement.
{"material": "amorphous SiO₂/largely crystalline HfO₂ with an oxide layer of P, at 3.6×10¹⁴ cations/cm²", "family": "thinner and thicker dipole layers between amorphous silica and largely crystalline hafnia", "design": {"dopant": "P", "codopant": null, "share": 50, "cations": 4}, "added_cations_1e14_per_cm2": {"P": 3.63}, "method": "Learned potentials made this structure. NEP89 quenched the two films, and PET-MAD relaxed them, and then, with every mass set to 25 u, melted the middle of the stack at 5000 K, held it at 3200 K for 4.5 ps, cooled it to 1400 K in 9 ps and then to 100 K, and relaxed it. r²SCAN at 500 eV (PAW, Γ point, dipole correction) then relaxed it for up to 12 steps, towards 0.12 eV/Å. Atoms tagged 0 stayed where the potentials put them, and those tagged 2 moved as one body. The undoped stacks' and crystalline oxides' values were calculated beforehand in the DFT code, with the same PAW files. A threshold shift is the vacuum step of a blank, which is the same stack with a layer of HfO₂, less this stack's. In trials with P alone, at eight cations a cell, no chain of bonds joined the silica to the hafnia in 3 of 16 cells. The shift of such a cell is that of two separate faces with the oxide between them, and not of a bonded gate stack. The blank's layer has as many cations as this one. What HSE06 adds to the blank is taken from a blank with eight. No cell was tested for whether bonds still join the silica to the hafnia.", "check_against_measurements": "At this dose the method failed its check. With La, Al and Y, mean shifts from the blank were 0.165 V off, where predicting no shift gives 0.166, though the three came out in the measured order. From the stack with no layer, which wasn't the check's zero, they were 0.05 V off. The measured values were interpolated or scaled from other doses, and the other elements and quantities are unchecked at this one. No measured shift was compared for P.", "limits": "There is no silicon channel, gate metal or fixed charge, and the layer was put at the interface by hand. The potentials have no explicit long-range electrostatics. PET-MAD's energies favour large dipoles more than r²SCAN's do, so it probably exaggerates differences between layers. The slab's free faces can set its gap. The melt's height is fixed by an assumed volume for each oxide, which the added thickness mostly repeats.", "note": "This is one small glass. Its step scatters from glass to glass by 0.6 to 1.2 V, depending on the layer, so only the mean of many is a prediction. A state's shares are as the DFT code divides it among the atoms, and another division would give other shares.", "zero_of_the_shifts": "The blank only adds HfO₂ to HfO₂, which should shift nothing, yet its vacuum step lies 0.21 ± 0.05 V from that of the stack with no layer, for an unknown cause. So the zero of these shifts is unsure by about that much, and those from the blank were mostly more negative than the measured ones.", "threshold_shift_of_all_cells_V": {"mean": -0.43, "standard_error": 0.091, "cells": 123, "mean_from_the_stack_with_no_layer": -0.207}, "r2SCAN": {"vacuum_step_hafnia_less_silica_eV": 0.6, "slab_gap_eV": 4.465, "highest_filled_state_shares": {"Si": 0.0, "O": 0.95, "Hf": 0.05, "P": 0.0}, "lowest_empty_state_shares": {"Si": 0.03, "O": 0.45, "Hf": 0.51, "P": 0.01}, "threshold_shift_V": -1.099, "largest_force_left_eV_per_angstrom": 0.479, "dopants": {"P": {"effective_coordination_number": 3.96, "oxygen_bond_angstrom": 1.534, "share_of_its_oxygens_on_Si": 0.19, "share_of_its_oxygens_on_Hf": 0.81}}, "Si_O_Si_bridges": 45, "oxygens_on_one_Si": 6, "O_O_bonds": 0}, "structure_from_the_learned_potentials": {"cell_angstrom": [10.5, 10.5, 29.0], "elements": "Si O O Si Si Si Si O O Si Si O Si O O O O O O Si O O Si O O O O Si O Si O Si O O O O O O Si O O O Si O Si O Si Si O Si O Si Si O O Si O O O O O O O Si O Si O O O O O O O O O O Hf O O O O O O Hf Hf O Hf Hf Hf Hf O Hf O O Hf Hf Hf O O O O O O Hf Hf O O O O O O O Hf O O Hf O O O O O Hf O Hf O O O O O O O Hf O Hf O Hf Hf O O O Hf O Hf Hf O O P P O O O O O P P O O O", "tags": "11100111110010101000110110011010100010101011100001110010100110110111010111121121121111111211121121112122112111212211122121112212122112112111221111111111111111", "positions_angstrom": [[8.573, 0.709, 13.04], [3.766, 3.973, 10.658], [2.715, 8.108, 11.333], [3.596, 3.694, 6.447], [5.059, 10.08, 8.267], [7.361, 4.35, 11.908], [1.692, 5.176, 13.784], [9.403, 10.208, 12.081], [7.019, 0.802, 12.757], [1.413, 7.206, 11.57], [6.963, 6.134, 8.034], [6.933, 4.547, 8.325], [10.45, 9.8, 10.933], [4.485, 0.013, 5.056], [4.684, 2.357, 12.492], [4.47, 0.942, 7.57], [1.39, 0.044, 11.042], [0.477, 1.61, 7.714], [4.698, 9.013, 7.119], [1.615, 8.083, 6.906], [3.104, 4.549, 13.169], [10.086, 5.697, 9.187], [4.222, 6.594, 6.4], [0.033, 3.723, 11.07], [7.736, 3.435, 10.644], [10.227, 4.294, 7.056], [6.672, 10.283, 8.433], [3.977, 8.993, 10.975], [2.238, 2.271, 12.089], [5.058, 1.201, 6.053], [8.771, 4.798, 12.556], [3.952, 9.093, 5.655], [9.897, 10.306, 9.501], [4.401, 7.62, 5.119], [2.312, 8.982, 5.696], [0.42, 6.954, 6.833], [1.329, 6.609, 13.088], [8.428, 6.353, 7.332], [4.11, 2.972, 9.41], [5.656, 6.439, 7.142], [0.189, 8.188, 11.131], [4.059, 3.789, 7.994], [2.648, 1.008, 11.169], [3.206, 1.632, 9.772], [7.083, 3.186, 9.185], [4.502, 2.638, 5.603], [7.608, 0.792, 7.534], [0.862, 3.185, 7.531], [8.03, 2.126, 8.406], [6.452, 7.018, 11.067], [0.849, 7.292, 16.783], [0.636, 4.76, 10.002], [9.959, 5.845, 7.572], [2.048, 3.235, 6.43], [5.743, 9.174, 13.947], [10.395, 0.1, 7.967], [6.951, 6.99, 9.496], [1.39, 3.783, 8.958], [3.802, 5.15, 5.798], [4.168, 9.605, 9.506], [3.831, 10.425, 11.848], [8.996, 0.065, 7.105], [0.52, 4.083, 13.635], [3.49, 3.352, 12.144], [0.916, 9.347, 7.706], [9.921, 3.621, 12.562], [5.657, 2.499, 9.486], [5.189, 7.989, 11.146], [6.688, 1.162, 6.218], [1.586, 5.866, 10.682], [2.917, 7.122, 7.314], [6.294, 5.447, 11.424], [9.318, 7.74, 20.219], [1.606, 3.956, 19.22], [0.544, 9.188, 19.05], [6.906, 0.441, 23.944], [5.128, 0.749, 13.591], [0.919, 3.102, 16.657], [8.836, 6.217, 22.304], [5.928, 2.112, 14.995], [3.898, 3.846, 16.525], [10.1, 4.177, 21.562], [3.431, 1.108, 14.634], [2.729, 2.088, 16.162], [5.175, 3.349, 18.105], [6.7, 3.551, 13.141], [3.61, 10.304, 18.247], [5.333, 7.212, 19.317], [0.453, 2.62, 20.578], [5.434, 6.017, 22.813], [4.244, 1.535, 17.4], [5.735, 2.425, 21.047], [4.155, 2.707, 19.78], [3.746, 9.609, 22.772], [6.873, 10.38, 19.024], [0.02, 6.102, 21.009], [7.773, 7.795, 21.597], [6.314, 6.341, 20.958], [6.077, 4.657, 15.226], [5.485, 6.403, 17.089], [6.818, 5.019, 23.787], [2.059, 5.279, 15.333], [0.538, 7.718, 22.067], [5.666, 10.06, 22.753], [9.816, 7.809, 18.212], [6.705, 8.612, 20.061], [7.58, 2.884, 21.854], [3.83, 7.631, 20.462], [7.15, 4.079, 17.608], [4.008, 0.022, 20.098], [2.158, 2.68, 21.688], [0.137, 6.075, 18.947], [2.91, 0.752, 21.516], [6.232, 8.088, 22.924], [7.303, 7.347, 14.981], [0.161, 0.523, 18.198], [5.298, 9.247, 18.153], [6.552, 0.473, 21.136], [4.792, 4.304, 21.79], [8.858, 10.314, 19.19], [3.68, 6.749, 23.315], [3.202, 4.386, 20.542], [4.652, 5.071, 19.171], [1.088, 4.94, 17.446], [8.715, 9.475, 22.215], [10.059, 1.009, 21.659], [2.719, 8.527, 17.966], [9.071, 2.604, 23.893], [7.927, 7.262, 17.874], [2.007, 5.843, 21.281], [4.626, 1.495, 22.34], [4.184, 5.761, 15.672], [8.131, 3.268, 15.186], [8.348, 1.133, 22.774], [2.847, 6.116, 17.528], [10.343, 9.53, 21.003], [8.472, 4.26, 22.988], [9.774, 2.436, 18.832], [9.51, 5.081, 16.806], [6.434, 1.928, 19.051], [2.63, 7.876, 22.071], [1.625, 9.807, 21.82], [8.947, 3.212, 17.138], [7.396, 5.976, 16.555], [9.441, 1.26, 16.53], [1.877, 0.487, 17.078], [2.372, 7.499, 16.938], [6.275, 7.736, 13.889], [7.324, 10.454, 16.785], [3.176, 7.645, 15.658], [5.105, 6.745, 13.999], [1.425, 1.001, 19.72], [8.68, 10.488, 14.564], [6.707, 3.367, 14.664], [8.67, 10.46, 16.109], [7.124, 7.545, 12.519], [9.636, 9.393, 16.665], [9.364, 2.145, 12.923]]}, "structure_after_r2SCAN": {"cell_angstrom": [10.5, 10.5, 29.0], "elements": "Si O O Si Si Si Si O O Si Si O Si O O O O O O Si O O Si O O O O Si O Si O Si O O O O O O Si O O O Si O Si O Si Si O Si O Si Si O O Si O O O O O O O Si O Si O O O O O O O O O O Hf O O O O O O Hf Hf O Hf Hf Hf Hf O Hf O O Hf Hf Hf O O O O O O Hf Hf O O O O O O O Hf O O Hf O O O O O Hf O Hf O O O O O O O Hf O Hf O Hf Hf O O O Hf O Hf Hf O O P P O O O O O P P O O O", "tags": "11100111110010101000110110011010100010101011100001110010100110110111010111121121121111111211121121112122112111212211122121112212122112112111221111111111111111", "positions_angstrom": [[9.042, 1.137, 13.104], [3.837, 4.141, 10.599], [2.867, 8.368, 11.492], [3.596, 3.694, 6.447], [5.059, 10.08, 8.267], [7.702, 4.543, 11.893], [2.034, 5.448, 13.839], [9.71, 10.507, 12.161], [7.487, 1.247, 12.891], [1.607, 7.401, 11.475], [6.963, 6.134, 8.034], [6.933, 4.547, 8.325], [10.634, 9.979, 10.966], [4.485, 0.013, 5.056], [5.06, 2.704, 12.366], [4.47, 0.942, 7.57], [1.583, 0.202, 11.03], [0.477, 1.61, 7.714], [4.698, 9.013, 7.119], [1.615, 8.083, 6.906], [3.352, 4.728, 13.142], [10.164, 5.728, 9.186], [4.222, 6.594, 6.4], [0.673, 4.173, 11.277], [7.929, 3.573, 10.618], [10.227, 4.294, 7.056], [6.672, 10.283, 8.433], [4.157, 9.142, 11.046], [2.558, 2.375, 12.195], [5.058, 1.201, 6.053], [9.139, 5.112, 12.376], [3.952, 9.093, 5.655], [9.992, 10.394, 9.535], [4.401, 7.62, 5.119], [2.312, 8.982, 5.696], [0.42, 6.954, 6.833], [1.54, 6.712, 12.934], [8.428, 6.353, 7.332], [4.201, 3.064, 9.429], [5.656, 6.439, 7.142], [0.344, 8.37, 11.132], [4.059, 3.789, 7.994], [2.851, 1.133, 11.217], [3.314, 1.745, 9.79], [7.168, 3.229, 9.227], [4.502, 2.638, 5.603], [7.608, 0.792, 7.534], [0.862, 3.185, 7.531], [8.03, 2.126, 8.406], [6.632, 7.171, 11.004], [1.611, 8.271, 16.726], [0.91, 4.992, 9.937], [9.959, 5.845, 7.572], [2.048, 3.235, 6.43], [6.212, 9.583, 13.697], [10.395, 0.1, 7.967], [6.996, 7.063, 9.412], [1.39, 3.783, 8.958], [3.802, 5.15, 5.798], [4.2, 9.655, 9.527], [4.106, 10.624, 11.842], [8.996, 0.065, 7.105], [0.774, 4.426, 13.876], [3.727, 3.541, 12.12], [0.916, 9.347, 7.706], [10.341, 4.026, 12.633], [5.738, 2.574, 9.547], [5.306, 8.055, 11.122], [6.688, 1.162, 6.218], [1.825, 6.266, 10.337], [2.917, 7.122, 7.314], [6.585, 5.627, 11.49], [10.32, 8.659, 20.185], [2.548, 4.779, 19.295], [1.484, 10.1, 18.963], [7.922, 1.37, 23.91], [5.541, 1.128, 13.495], [2.112, 3.382, 16.918], [9.852, 7.147, 22.27], [6.054, 2.696, 15.0], [4.63, 4.519, 16.591], [11.116, 5.106, 21.529], [3.976, 1.336, 14.625], [3.817, 2.574, 16.172], [5.929, 4.2, 18.122], [7.227, 3.805, 13.232], [4.524, 10.864, 18.325], [6.299, 8.051, 19.289], [1.413, 3.515, 20.571], [6.45, 6.947, 22.78], [5.203, 2.161, 17.55], [6.751, 3.395, 21.061], [5.151, 3.536, 19.836], [4.763, 10.538, 22.738], [7.829, 11.255, 19.044], [1.019, 7.02, 20.947], [8.789, 8.725, 21.564], [7.329, 7.234, 20.916], [6.64, 5.226, 15.167], [6.18, 7.202, 16.902], [7.834, 5.948, 23.754], [2.561, 5.769, 15.312], [1.554, 8.648, 22.034], [6.682, 10.989, 22.72], [10.696, 8.674, 18.173], [7.742, 9.48, 19.997], [8.596, 3.813, 21.82], [4.875, 8.59, 20.451], [7.722, 5.124, 17.645], [5.04, 0.884, 20.099], [3.174, 3.61, 21.655], [0.938, 6.847, 18.857], [3.926, 1.682, 21.482], [7.248, 9.017, 22.89], [7.887, 7.882, 14.68], [1.231, 1.501, 18.062], [6.254, 9.953, 18.149], [7.568, 1.402, 21.102], [5.808, 5.234, 21.756], [9.795, 11.295, 19.147], [4.696, 7.678, 23.282], [4.127, 5.255, 20.6], [5.45, 5.965, 19.135], [1.749, 5.314, 17.478], [9.731, 10.404, 22.181], [11.075, 1.938, 21.625], [3.719, 9.011, 17.992], [10.087, 3.534, 23.859], [8.847, 7.973, 17.668], [3.023, 6.773, 21.247], [5.643, 2.424, 22.306], [4.79, 6.376, 15.65], [8.392, 3.531, 15.477], [9.364, 2.063, 22.74], [3.396, 6.681, 17.404], [11.371, 10.464, 20.939], [9.488, 5.19, 22.955], [10.734, 3.406, 18.836], [10.25, 5.318, 16.83], [7.614, 2.971, 18.918], [3.646, 8.806, 22.038], [2.641, 10.737, 21.786], [9.231, 3.763, 17.498], [8.048, 6.748, 16.441], [10.267, 2.128, 16.539], [2.92, 0.974, 17.08], [3.108, 8.142, 16.923], [6.768, 8.166, 13.666], [8.148, 11.379, 16.886], [3.863, 8.234, 15.601], [5.615, 7.172, 13.856], [2.39, 1.892, 19.69], [9.356, 11.18, 14.658], [7.085, 3.81, 14.77], [9.486, 11.318, 16.186], [7.483, 7.913, 12.23], [10.432, 10.238, 16.682], [9.814, 2.532, 12.824]]}, "run_times": ["melt and quench of 2 cells with the learned potential PET-MAD, 64 runs (158 atoms): 2,179 to 6,415 s each on 4 vCPUs (AMD EPYC, Intel Xeon).", "r²SCAN relaxation, 128 runs (158 atoms): 103 to 735 s each on 16 vCPUs (AMD EPYC, Intel Xeon).", "HSE06 single point, 4 runs (158 atoms): 361 to 470 s each on 16 vCPUs (AMD EPYC)."]}